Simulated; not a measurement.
{"film": "amorphous In–Ga–Zn oxide (In:Ga:Zn = 2:3:1)", "defect": "an oxygen vacancy", "method": "Plane-wave PAW DFT in VASP 6.6.1, with the potentials In_d, Ga_d_GW, Zn, O and H, at 450 eV, in a periodic amorphous cell of about 72 metal atoms, made self-consistent at the one k-point (¼, ¼, ¼). Each run begins with a rough one in PBEsol, which in a charged cell gives a BRMIX warning, as it starts from neutral atoms. Every run is a single point at a structure that r²SCAN relaxed in our DFT code, in a cell that a learned potential had quenched. A defect's structure is a minimum from a search about one site. It needn't be the lowest there, nor its charge the stable one. The cell has one defect for about 100 O, and a uniform background cancels any charge. Its O are matched to the perfect film's by the least movement, which also names any vacant site, and a distance from the defect is from the nearest of that site and its H. r²SCAN and LAK are meta-GGAs, and HSE06 is a screened hybrid. A quadrupole coupling, as NMR sees it, is C_Q = eQV_zz/h, where V_zz is the largest principal value in size of the electric field gradient at the nucleus, with the atoms at rest and no spin. η is that tensor's asymmetry, from 0 to 1, and near 1 the sign of C_Q means little. Q is 2.85783 for ²H, −25.58 for ¹⁷O, 772 for ¹¹⁵In, 107 for ⁷¹Ga and 122 for ⁶⁷Zn, in mb (Pyykkö, Mol. Phys. 116, 1328, 2018), the last good to 8%. The cores are frozen, so their polarisation is left out. The atoms described are any H, any hydroxyl's O, the nearest metal to any H on metal and, where electrons are trapped, the nearby metal or pair of metals whose spheres gain most s electrons in r²SCAN. Beside an H, those must also match the metals that hold the electrons in our DFT code. If that leaves no O or no metal, the most changed one is added, which is that within 4 Å whose 1s level the defect moves most, up or down. In, Ga and Zn count as bonded to O within 2.65, 2.35 and 2.5 Å, and to H within 2.45, 2.2 and 2.25, and H to O within 1.3.", "film's_making": "The film is modelled by 8 cubic, periodic and stoichiometric cells of 174 atoms, with no surface and no hydrogen of their own. A learned potential cooled each from a melt, at 10 K/ps from 1,900 to 700 K, at no pressure. r²SCAN relaxed the cells to zero pressure, though a cube keeps a shear stress of about 1 GPa, and aged them: it put a vacancy (neutral, and +2) or a proton at each O, or a hydride beside each metal atom, relaxed, undid that and relaxed again, and kept any form that was over 0.04 eV lower with no O–O or metal–metal bond. A wider search can still find lower ones. A sputtered or ALD film isn't made so, and its structure may differ.", "known_errors": "Against PySCF's r²SCAN with all electrons in 11 small molecules, the gradients at In, Ga and Zn were on average 10 to 12% too small with the usual potentials, and 2 to 4% with semicore ones, which free the next s and p shells. With either they were about 4% too small at O, and 3% too large at H. In four cells of amorphous InGaZnO₄, semicore potentials raised In's by 10%, Ga's by 9% and Zn's by 4%. No value here is corrected for that. In five defects' cells with the usual potentials, a cutoff of 600 eV or four k-points moved an element's in r²SCAN by under 1% on average. No larger cell was tried, and no second code has repeated a film.", "lab_check": "Against seven measured couplings of Zn, Ga and O in crystalline oxides and hydroxides, r²SCAN's median miss was 20%, which misses our bar of 15%, LAK's 20% and HSE06's 18%. r²SCAN's were 20 to 26% too small at three Ga, 43% at the one Zn, and up to 17% too large at three O. With semicore potentials, which we tried afterwards, its median miss was 18%. We found none at In or H, or in a film.", "series": "Quadrupole couplings: oxygen vacancies in amorphous In–Ga–Zn oxide (In:Ga:Zn = 2:3:1)", "cell": {"name": "cell 3, site 137, from a later search", "atoms_with_no_defect": "In24 Ga36 Zn12 O102", "side_Å": 12.95, "film's_density_g/cm³": 5.81}, "charge": "+2", "metals_about_the_vacant_site_in_the_perfect_film": "In2Ga2", "atoms_within_4_Å_of_the_defect_or_described_below,_by_their_numbers_in_this_cell,_xyz_in_Å": "the vacant site: 0.00 0.00 0.00; O 104: -0.53 0.09 1.75; Ga 36: 0.89 1.26 1.57; In 14: 0.33 1.63 -1.72; In 21: -2.20 0.96 0.80; O 170: 0.74 2.52 0.17; O 122: 2.46 0.52 1.08; O 162: -0.81 -2.65 -0.72; O 152: -1.89 1.90 -1.20; Ga 33: 0.29 -2.85 0.71; O 93: 0.15 -0.06 -2.97; O 161: -3.11 -0.85 0.44; Ga 48: -2.50 -1.96 -0.87; O 114: 2.08 -2.47 0.73; O 137: 1.64 -2.19 -1.95; O 132: 2.57 0.91 -1.96; Ga 27: 1.96 -0.67 -2.84; O 79: -0.43 -2.55 2.38; O 106: -2.64 -0.64 -2.30; Ga 26: -0.67 -0.98 3.39; O 123: -1.47 2.65 1.95; In 2: 3.12 -1.16 2.15; O 109: 1.11 2.08 3.22; O 171: 1.39 -0.81 3.66", "nuclei": [{"nucleus": "¹⁷O of atom 170", "is": "the most changed O within 4 Å", "neighbours_(and_how_many_O_each_metal_has)": "Ga at 1.89 Å (4 O), Zn at 2.02 Å (4 O), Zn at 2.04 Å (4 O), In at 2.13 Å (5 O)", "from_the_defect_Å": 2.64, "in_the_perfect_film": "Ga at 1.91 Å (5 O), Zn at 1.95 Å (4 O), Zn at 1.98 Å (4 O), In at 2.20 Å (6 O)", "moved_from_there_Å": 0.12, "in_the_perfect_film_in_r²SCAN": {"C_Q_MHz": 2.32, "η": 0.37}, "C_Q_MHz": {"r²SCAN": 3.51, "LAK": 3.4, "HSE06": 3.64}, "η": {"r²SCAN": 0.59, "LAK": 0.57, "HSE06": 0.59}}, {"nucleus": "¹¹⁵In of atom 14", "is": "the most changed metal within 4 Å", "neighbours": "O at 2.00, 2.11, 2.13, 2.30 and 2.36 Å; nearest metal Ga at 3.03 Å", "from_the_defect_Å": 2.39, "in_the_perfect_film": "O at 2.05, 2.15, 2.19, 2.20, 2.39 and 2.44 Å; nearest metal Ga at 3.00 Å", "moved_from_there_Å": 0.2, "in_the_perfect_film_in_r²SCAN": {"C_Q_MHz": 311, "η": 0.47}, "C_Q_MHz": {"r²SCAN": 213, "LAK": 212, "HSE06": 223}, "η": {"r²SCAN": 0.55, "LAK": 0.54, "HSE06": 0.55}}], "other_atoms_within_4_Å": {"columns": "the atom (and its neighbours), its distance from the defect in Å, C_Q in MHz in the perfect film in r²SCAN, the same here in r²SCAN, LAK and HSE06, and η here in r²SCAN", "rows": ["O 104 (InGa2, was In2Ga2) 1.83 3.01 5.39 5.08 5.57 0.48", "Ga 36 (4 O, was 5 O) 2.20 -12.1 -14.3 -14.2 -14.8 0.46", "In 21 (5 O, was 6 O) 2.53 197 315 310 331 0.26", "O 122 (In2Ga) 2.74 5.64 4.79 4.32 5.05 0.83", "O 162 (InGa2) 2.86 5.51 5.72 5.30 5.96 0.84", "O 152 (In2Ga2) 2.94 2.19 -1.85 -1.83 -1.90 0.68", "Ga 33 (4 O) 2.95 -23.9 21.7 21.8 22.7 0.57", "O 93 (InGa2) 2.98 5.72 6.19 5.79 6.43 0.35", "O 161 (In2Ga) 3.26 4.52 4.86 4.49 5.09 0.62", "Ga 48 (4 O) 3.29 20.4 21.5 21.6 22.4 0.43", "O 114 (InGa2) 3.31 5.76 5.71 5.31 5.93 0.39", "O 137 (InGa2) 3.36 4.09 5.52 5.14 5.71 0.54", "O 132 (InGa2, was In2Ga2) 3.36 -2.90 -2.67 -2.52 -2.77 0.45", "Ga 27 (4 O) 3.51 19.0 22.6 22.5 23.3 0.48", "O 79 (Ga3) 3.52 6.50 5.62 5.22 5.84 0.09", "O 106 (InGa3) 3.56 4.62 4.40 4.20 4.51 0.08", "Ga 26 (5 O) 3.60 19.7 28.6 28.9 29.5 0.23", "O 123 (In3Zn) 3.60 -0.91 2.17 2.13 2.15 0.80", "In 2 (6 O) 3.97 -254 -219 -218 -229 0.18", "O 109 (InGa3) 3.99 3.01 2.98 2.82 3.08 0.36", "O 171 (InGa3) 4.00 3.25 2.83 2.72 2.89 0.79"]}, "run_times": ["r²SCAN ground state, with core levels and field gradients, in VASP, 2 runs (173 to 174 atoms): 784 to 1,650 s each on 16 vCPUs (AMD EPYC).", "LAK ground state, with core levels and field gradients, in VASP (173 atoms): 1,603 s on 16 vCPUs (AMD EPYC).", "HSE06 ground state, with core levels and field gradients, in VASP (173 atoms): 2,594 s on 16 vCPUs (AMD EPYC)."]}